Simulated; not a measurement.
{"formula": "Y2ZnSe4", "space_group": "Fd-3m", "property": "point defect", "of": {"defect": "Al on Zn's site"}, "method": {"name": "HSE06 supercell at one k-point, with the atoms held where r²SCAN+rVV10 left them after a search in PBEsol, and corrected for its size", "program": "VASP 6.6.1, with our DFT code for the band gap and the permittivities, and pydefect 0.10.1 for the correction"}, "notes": ["Charges from +1 to −1 were calculated, in a supercell of 56 atoms whose images lie 11.4 Å apart. There, at one mean-value k-point, away from Γ, VASP relaxed ten defect structures with PBEsol, and then, with r²SCAN+rVV10, the best at each charge that the defect held. A relaxation stops, often at its first step in the second functional, once it is predicted to gain under 4 meV more in the first or 8 meV in the second, and that gain is counted. One that runs out of steps may have up to 50 meV left. The size correction (after Kumagai and Oba) uses a static permittivity of 14.6.", "Only the nearest neighbours are listed, so longer bonds may be left out.", "A shallow level's depth isn't the hybrid's own, since the model takes its mass and permittivity from the study in r²SCAN.", "The remaining notes are on the crystal's structure and ground state.", "A real form can lie above another if it is made at high pressure or temperature. DFT can also misrank two forms, as r²SCAN puts rutile above anatase, and hcp Co above bcc."], "caution": "Some of these results are doubtful; see the notes after them.", "structure": {"origin_choice": 2, "cell": {"a": 11.412}, "sites": [["Y", "16c", 0, 0, 0], ["Zn", "8b", 0.375, 0.375, 0.375], ["Se", "32e", 0.2492, 0.2492, 0.2492]], "relaxed_in": "r²SCAN+rVV10", "starting_structure": "a calculated one from the Materials Project"}, "values": {"host_band_gap_eV": 1.06, "stable_charges": [1, 0], "transition_levels": [{"charges": "+1/0", "above_valence_band_eV": 1.04, "below_conduction_band_eV": 0.01, "kind": "shallow donor"}]}, "ground_state": {"method": "r²SCAN+rVV10", "program": "our DFT code", "energy_above_hull_meV_per_atom": 47, "magnetic_order": "none"}, "notes_on_the_results": {"notes": ["VASP then ran HSE06 on two of the defect's structures and on the perfect cell, with the atoms held. Those are the states that were stable in r²SCAN or might become so, and the hybrid hasn't tested any other charge. The valence-band top is the perfect cell's highest level, moved by r²SCAN's step from its k-point to the true top, and the gap of 1.1 eV is HSE06's by our DFT code.", "As the Fermi level rises through the gap, the defect's charge goes from +1 to 0. (+1/0) is shallow: no deeper state of its electron was found, and a hydrogen-like model with a calculated band mass of 0.22 free-electron masses binds it by roughly 0.014 eV. No negative state was found to be stable in the gap.", "Counting from the valence-band top, the study from r²SCAN+rVV10's energies, in the same gap, has (+1/0) shallow, about 0.014 eV from the conduction-band bottom by a hydrogen-like model.", "At a charge of +1, it has 4 Se at 2.43 Å, where Zn had 4 Se at 2.49 Å.", "In HSE06 some of the charge is in a band at a charge of 0, so that state is left out.", "At a charge of −1 the extra electrons spread widely from each of the search's usual starting structures that settled in PBEsol, whose conduction band lies too low. So four distorted starting structures were relaxed again at a k-point where that band lies 0.90 eV higher. None gave a settled structure with those electrons localised in the gap. A DX centre isn't ruled out.", "These further numbers aren't settled. A state at a charge of 0 isn't counted, since some of the charge is in a band. If it is counted, then by HSE06's own states, at +1 and 0, (+1/0) lies 0.42 eV inside the conduction band. The energy of so spread an electron depends on the cell. At its one k-point, the perfect crystal's lowest empty level lies 0.68 eV above the conduction-band bottom, and the electron gains up to 0.09 eV by exchange with itself.", "The remaining notes are on the crystal's structure and ground state.", "Another structure of this formula, one built by analogy with a form of Y₂ZnS₄, in space group Pnma, lies 24 meV per atom below the crystal.", "At its size, the gap in r²SCAN+rVV10 is typically 20 to 40% too narrow, by our tests, and can be under half the real one."], "on_the_method": {"known_error": "Twenty donors' levels were 0.13 eV from measured ones on average, but the eight deeper than 0.1 eV were 0.3 off and the worst 1.2."}}, "run_times": {"this_property": ["Our DFT code, r²SCAN single point, 2 runs (14 atoms): 7 s (3×3×3 k-mesh) and 12 s (5×5×5 k-mesh) on 4 vCPUs (AMD EPYC).", "Our DFT code, r²SCAN single point with band energies, 2 runs (14 atoms, 4×4×4 k-mesh): 11 s (bands at 2 k-points) and 21 s (bands at 32 k-points) on 4 vCPUs (AMD EPYC).", "Our DFT code, HSE06 single point (14 atoms, 4×4×4 k-mesh): 40 s on 16 vCPUs (Intel Xeon).", "Our DFT code, r²SCAN single point with band energies (14 atoms, 4×4×4 k-mesh, bands at 4 k-points): 13 s on 4 vCPUs (Intel Xeon).", "Our DFT code, r²SCAN DFPT Γ-point phonons, permittivity and Born charges with their ground state (14 atoms, 5×5×5 k-mesh, 7×7×7 k-mesh for the density and further k-points of its own for the field's response): 74 s on 16 vCPUs (AMD EPYC).", "pydefect, finite-size charge corrections, 10 runs: 2 to 3 s each on 4 vCPUs (Intel Xeon), summing to 23 s.", "Its runs, timed or not, include those on the perfect crystal, and the semilocal search for the defect's structures."]}}